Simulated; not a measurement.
{"formula": "Mg2Pd4AuSb", "space_group": "R-3m", "property": "Bader charges", "method": {"name": "r²SCAN, with Bader's analysis of the density", "program": "our DFT code", "known_error": "In our tests on over 100 crystals, our DFT code's and VASP's mean charges of an element differed by 0.01 e in the median, and by about 0.3 e at most, in perchlorates, where our DFT code's match a calculation with all the electrons."}, "notes": ["Sites are numbered by element in the order of the structure's list, and are given only where an element's atoms differ by 0.05 e or more.", "A Bader charge is not an oxidation state: in a salt it's usually smaller, and in an alloy it also counts how the atoms share the space.", "Our own script averages the atoms' charges, and gives any maximum of the density on a bond between two like atoms of a non-metal or metalloid to those atoms.", "Electrons between the atoms, as in an electride, count as an atom's unless the density has a maximum there.", "The values leave out spin–orbit coupling."], "values": {"mean_charges_e": {"Mg": 1.62, "Pd": -0.71, "Au": -0.63, "Sb": 0.24}, "charges_of_unlike_sites_e": {"Pd1": -0.66, "Pd2": -0.76}, "mean_basin_volumes_Å3": {"Mg": 5.6, "Pd": 20.0, "Au": 21.1, "Sb": 19.4}}, "structure": {"cell": {"a": 4.527, "c": 22.233}, "sites": [["Mg", "6c", 0, 0, 0.2578], ["Pd", "6c", 0, 0, 0.1295], ["Pd", "6c", 0, 0, 0.3793], ["Au", "3a", 0, 0, 0], ["Sb", "3b", 0, 0, 0.5]], "relaxed_in": "r²SCAN", "starting_structure": "a calculated one from the Alexandria database"}, "ground_state": {"method": "r²SCAN", "program": "our DFT code", "energy_above_hull_meV_per_atom": 40, "magnetic_order": "none"}, "run_times": {"this_property": ["Our DFT code, r²SCAN single point with Bader charges (8 atoms, 864 k-points): 31 s on 4 vCPUs (AMD EPYC)."]}}